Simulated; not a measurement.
{"formula": "TiNiGe", "space_group": "F-43m", "property": "phonon spectrum", "method": {"name": "harmonic phonons by finite displacements in r²SCAN", "program": "The DFT code for the forces and phonopy 4.13 for the interpolation, with our own scripts for the force constants and sums", "known_error": "In our tests of r²SCAN on insulators without moments, the highest optical frequency at Γ, without any longitudinal shift, was typically 1.3% from the measured one (91 crystals) and the entropy at 298 K 1.2% (62), with nine in ten within about 6 and 4%, but one soft polar mode was 30% too low."}, "notes": ["The force constants are from frozen waves at 8 distinct wavevectors, on a superlattice that is at least 15 Å across.", "The LO–TO splitting is from Born charges and ε∞ found by perturbation theory with r²SCAN.", "The optical frequencies at Γ are without the shift of the longitudinal modes.", "The sums over the modes are given whether or not the crystal survives to each temperature, and leave out anharmonicity and thermal expansion.", "An instability between the calculated wavevectors could be missed, as could a weak one to a uniform strain.", "The Debye temperature is that of a Debye spectrum with the same mean frequency, and can lie far from the usual one, which rests on the sound waves.", "The dispersion's lines are in the reciprocal axes of the conventional cell, and run from Γ up to the wave that doubles the primitive cell. A point with * is interpolated, which is least sure for the lowest branches, and can make a real mode imaginary. At ζ = 0 the longitudinal modes have their shift for that direction.", "The remaining notes are on the crystal's structure and ground state.", "In an intermetallic compound, boride, carbide or silicide of a transition metal, the gap in r²SCAN can be too wide as well as too narrow."], "values": {"has_imaginary_modes": false, "highest_frequency_cm-1": 328, "optical_frequencies_at_gamma_cm-1": [245, 245, 245, 286, 286, 286], "highest_longitudinal_frequency_at_gamma_cm-1": 328, "frequencies_at_zone_boundary_cm-1": {"L": [142, 142, 205, 220, 220, 258, 280, 280, 297], "X": [157, 164, 164, 207, 207, 261, 296, 296, 301]}, "dispersion_cm-1": {"(ζ, 0, 0)": {"ζ = 0": [0, 0, 0, 245, 245, 246, 286, 286, 328], "ζ = 1/4*": [56, 56, 92, 237, 243, 243, 288, 288, 325], "ζ = 1/2": [106, 106, 172, 210, 236, 236, 291, 291, 318], "ζ = 3/4*": [144, 144, 173, 220, 220, 235, 295, 295, 309], "ζ = 1": [157, 164, 164, 207, 207, 261, 296, 296, 301]}, "(ζ, ζ, 0)": {"ζ = 0": [0, 0, 0, 245, 245, 246, 286, 286, 328], "ζ = 1/4*": [72, 78, 130, 233, 239, 246, 282, 289, 323], "ζ = 1/2": [137, 140, 190, 217, 225, 251, 280, 280, 312], "ζ = 3/4*": [159, 168, 175, 201, 219, 256, 288, 289, 305], "ζ = 1": [157, 164, 164, 207, 207, 261, 296, 296, 301]}, "(ζ, ζ, ζ)": {"ζ = 0": [0, 0, 0, 245, 245, 246, 286, 286, 328], "ζ = 1/8*": [46, 46, 84, 243, 243, 244, 285, 285, 327], "ζ = 1/4": [90, 90, 155, 238, 238, 238, 283, 283, 322], "ζ = 3/8*": [125, 125, 198, 227, 227, 242, 280, 280, 310], "ζ = 1/2": [142, 142, 205, 220, 220, 258, 280, 280, 297]}}, "density_of_states": {"bin_width_cm-1": 20, "percent_of_modes": [0, 0, 0, 1, 1, 2, 4, 10, 9, 5, 10, 13, 10, 6, 17, 10, 1]}, "mean_frequency_cm-1": 224, "mean_frequency_by_element_cm-1": {"Ti": 250, "Ni": 227, "Ge": 196}, "debye_temperature_of_the_mean_frequency_K": 430, "widest_gap_cm-1": 0, "zero_point_energy_meV_per_atom": 41.7, "vibrational_free_energy_meV_per_atom": {"50 K": 42, "100 K": 40, "200 K": 28, "298 K": 6, "600 K": -102, "1000 K": -304}, "vibrational_entropy_J_per_K_mol_atoms": {"50 K": 1.0, "100 K": 5.7, "200 K": 16.9, "298 K": 25.4, "600 K": 41.9, "1000 K": 54.5}, "isochoric_heat_capacity_J_per_K_mol_atoms": {"50 K": 3.0, "100 K": 11.5, "200 K": 20.0, "298 K": 22.5, "600 K": 24.3, "1000 K": 24.7}, "isochoric_specific_heat_at_298_K_J_per_g_K": 0.377, "mean_on_site_force_constant_N_per_m": {"Ti": 187, "Ni": 190, "Ge": 178}, "rms_displacement_along_one_axis_at_298_K_Å": {"Ti": 0.062, "Ni": 0.062, "Ge": 0.063}, "rms_displacement_along_one_axis_at_0_K_Å": {"Ti": 0.039, "Ni": 0.038, "Ge": 0.036}}, "structure": {"cell": {"a": 5.619}, "sites": [["Ti", "4a", 0, 0, 0], ["Ni", "4c", 0.25, 0.25, 0.25], ["Ge", "4b", 0.5, 0.5, 0.5]], "relaxed_in": "r²SCAN", "starting_structure": "a calculated one from the Alexandria database"}, "ground_state": {"method": "r²SCAN", "program": "dft", "energy_above_hull_meV_per_atom": 0, "magnetic_order": "none"}, "notes_on_the_results": {"notes": ["The zone's boundary is listed only where a wave doubles the cell. The softest mode there has 45% of its kinetic energy on Ni, 41% on Ge and 14% on Ti, and moves the atoms mostly across the wavevector. Ni moves furthest.", "The spectrum has no gap wider than 6 cm⁻¹."]}, "run_times": {"this_property": ["r²SCAN single point, 3 runs (3 atoms, 12×12×12 k-mesh): 6 to 55 s each on 4 vCPUs (Intel Xeon), summing to 86 s.", "r²SCAN single point, 21 runs: from 14 s (6 atoms, 864 k-points) to 92 s (12 atoms, 432 k-points) on 16 vCPUs, summing to 12 min.", "r²SCAN DFPT permittivity and Born charges with their ground state (3 atoms, 7×7×7 k-mesh, further k-points of its own for the field's response): 8 s on 4 vCPUs (Intel Xeon).", "phonopy, phonon spectrum and thermal properties from given force constants (3 atoms): 2 s on 4 vCPUs (AMD EPYC).", "phonopy, phonon density of states from given force constants (3 atoms): 2 s on 4 vCPUs (AMD EPYC).", "phonopy, phonon dispersion from given force constants (3 atoms): 2 s on 4 vCPUs (AMD EPYC).", "Together these used 3.3 vCPU-hours."]}}